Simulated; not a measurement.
{"formula": "La6CuTe2", "space_group": "P-62m", "property": "orbital make-up of the electronic states", "method": {"name": "r²SCAN+rVV10, with Löwdin's projections of the states", "program": "our DFT code", "known_error": "In our tests on 61 crystals, our DFT code and VASP agreed within 0.05 eV on a centre and 1 point on a share nine times in ten, but another choice of orbitals often changes a share by 10 to 60% of itself, and typically moves a centre by 0.1 eV, or by 0.3 for an early metal's d and 0.7 for a metal's p."}, "notes": ["Our DFT code projects the states on free atoms' orbitals, made orthogonal by Löwdin's method, and our own script averages over energy, so counts and shares are approximate.", "The values leave out spin–orbit coupling."], "caution": "The crystal's structure or ground state is in some doubt; see the notes after the results.", "values": {"filled_shells": null, "shares_at_the_fermi_level_percent": null}, "structure": {"cell": {"a": 8.804, "c": 4.14}, "sites": [["La", "3f", 0.4254, 0, 0], ["La", "3g", 0.7567, 0, 0.5], ["Cu", "1a", 0, 0, 0], ["Te", "2d", "1/3", "2/3", 0.5]], "relaxed_in": "r²SCAN+rVV10", "starting_structure": "a calculated one from the Alexandria database"}, "ground_state": {"method": "r²SCAN+rVV10", "program": "our DFT code", "energy_above_hull_meV_per_atom": 18, "magnetic_order": "ferrimagnetic", "kind_of_order_is_decided_in_this_method": false}, "notes_on_the_results": {"notes": ["A run for this analysis departs from the ground state's: a moment differs by 0.17 μB. So one of the two isn't converged, or they are in different states. For that reason its figures, which follow, don't count as the crystal's values. Filled states per atom, of the shells that this analysis covers, with their centre, and in brackets their mean energies around the 10% and the 90% mark: La 5d, 2.4 electrons at −1.49 eV (−4.79 to −0.22); La 4f, 0.1 electrons at −1.29 eV (−3.92 to −0.13); Cu 3d, 9.6 electrons at −3.31 eV (−3.51 to −3.19); Te 5s, 1.6 electrons at −12.05 eV (−12.25 to −11.70); Te 5p, 4.2 electrons at −3.94 eV (−4.61 to −2.77). Energies are from the Fermi level, and states are counted down to −12 eV, or −17 for La 5d, Te 5s and Te 5p. A shell may have gaps between its marks, and a little weight in a distant band can pull either one far out. The d shell of La is wide enough to take in part of its neighbours' states, so its count can be too high. The f shell of La is empty in the free atom, so what is counted in it is mixed in from other states, and depends much on the projection.", "A run for this analysis departs from the ground state's: a moment differs by 0.17 μB. So one of the two isn't converged, or they are in different states. For that reason its figures, which follow, don't count as the crystal's values. States at the Fermi level, per eV and per atom of each element: La 5d 0.983, La 4f 0.104, Cu 3d 0.093, Te 5s 0.014 and Te 5p 0.066. So the states there are 75% La 5d, 8% La 4f, 1% Cu 3d, 2% Te 5p and 13% in other orbitals. The d shell of La is wide enough to take in part of its neighbours' states, so its share can be too high. The f shell of La is empty in the free atom, so its share depends much on the projection. All the states, of both spins, per eV and atom: 0.868 at the Fermi level. Below it they average 0.965 over 0.3 eV and 0.932 over 1.5 eV, and above it 1.277 and 1.216. Within 1.5 eV of the Fermi level, and averaged over about 0.1 eV, that density is highest (2.07) at the upper end of that range. It is lowest (0.30) at the lower end of that range.", "The remaining notes are on the crystal's structure and ground state.", "Learned potentials relaxed some other structures of this formula and put them higher, and DFT didn't calculate them, so one may still be lower.", "The magnetic order is undecided, since the lowest states are too close to rank with confidence. DFT often gives a metal weak moments that the real one lacks, so this one's may not be real.", "In its magnetic order, a distortion shifts atoms by up to 0.03 Å, which is averaged out in the structure that is given."]}, "run_times": {"this_property": ["Our DFT code, r²SCAN+rVV10 single point with density of states, 4 runs (9 atoms, 1,296-point k-mesh for the density of states, spin-polarised): from 4.7 min (225 k-points) to 14 min (637 k-points) on 16 vCPUs (AMD EPYC), summing to 35 min."]}}